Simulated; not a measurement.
{"material": "Hf0.5Zr0.5O2 with Gd on 12.5% of the cation sites and Nb on 12.5% of the cation sites, stress-free", "series": ["Hf0.5Zr0.5O2 with 4 X on cation sites and 4 Nb on cation sites, in a cell of 32 formula units, stress-free: the element X changes", "Hf0.5Zr0.5O2 with n Gd on cation sites and n Nb on cation sites, in a cell of 32 formula units, stress-free: the number n changes", "Fluorite oxides with 4 Gd on cation sites and 4 Nb on cation sites, in a cell of 32 formula units, stress-free: the host changes"], "method": "Plane-wave PAW DFT in our DFT code, with static nuclei, in a neutral periodic cell of 32 formula units, Hf12Zr12Gd4Nb4O64. Structures were searched with the learned potential PET-MAD, which also proposed the steps, and relaxed on r²SCAN+rVV10's forces at the k-point (¼, ¼, ¼). Values in r²SCAN, PBEsol and LDA are each relaxed again in that functional, on its own lattice, and HSE06's are single points on the r²SCAN+rVV10 structures. Energies, gaps and charges are taken on four k-points that include Γ, after a search for lower electronic states, which also tries spin in the main method, and in the others if the gap is narrow. A gap is between the last filled and the first empty level there, a defect's included. The smooth cutoff is centred at 570 eV, or 510 eV in HSE06. The cell's edges are free and its angles held. The polar phase's long axis is a, its polar and spacer layers alternate along b, and its polar axis is c. Space groups are those of the pure oxides. The starting state was tested for a plateau by relaxing its atoms further, towards 0.001 eV/Å, and then its cell if they moved, and any fall of over 0.5 meV per formula unit was kept. The reversed states and any minimum on a route weren't tested so. The cations are in one fixed quasi-random arrangement. The 4f shell of Gd is held in the core. Coordinations are Hoppe's effective ones, with their weighted bond lengths. The dopants' and vacancies' sites aren't searched again in the reversed state, so it can differ in energy. Uniform reversal is a climbing elastic band on which the rows of anions along c are held in step, as is the ions' net shift along a and b. The atoms are otherwise free. A barrier is its top over the starting state. That top wasn't tested for a second unstable direction, so a lower way may lie beside it. The polarisation is half the charge that a reversal moves along c, by Berry phases. Those phases, and the images' and the reversed state's energies, are at (¼, ¼, ¼). The steepest slope is the field along c at which the band's own path would run downhill throughout. Nothing is relaxed in a field, so it only estimates the intrinsic coercive field. Real films switch by nuclei and moving walls, at lower fields. The free path holds no atoms, and its barrier depends on the cell's size. It was searched with PET-MAD, on which its way between the saddles rests. The other methods have only the saddle that is highest in the main one.", "known_errors": ["The checks against measurements give mean differences, for r²SCAN+rVV10 unless another method is named. Our marks were set beforehand. A value's is in brackets, and changes between compositions or stresses have to be within 50% of their size, with 80% going the right way.", "The polarisation by the tetragonal route, against spontaneous ones inferred from Y-doped HfO2 films: 12% off on 3 values (mark 20%). This met our marks.", "That polarisation, against √3 times the remanent one of (111) HfO2 films with Ce, Y or Zr: 2.1 times as large on 5 values (mark 20%); the changes are 46% off; 2 of 2 go the right way. This missed our marks. A remanent value counts only the part of a film that is polar and switches.", "The steepest slope of a uniform reversal's energy against its polarisation, on the route where it's least, against the coercive fields along c of (111) HfO2 films with Ce, Y or Zr: 7.7 times as large on 5 values (mark 50%). This missed our marks. Films switch by nuclei and moving walls.", "Barriers have no measured values. Other dopants weren't checked, nor the effects of vacancies or strain.", "VASP's r²SCAN+rVV10 differs by 4% on 22 barriers (of 74 meV per formula unit on average).", "In undoped crystals, on 24 barriers (of 106 meV per formula unit on average), the differences from the RPA are 5% for r²SCAN+rVV10, 7% for r²SCAN, 5% for PBEsol, 9% for LDA and 12% for HSE06.", "The free path is searched twice, the second time harder, and the lower sound one is kept. ", "Our DFT code warns that the Berry phases' mesh is coarse, but 2×2×4 k-points changed 15 polarisations by 0.3% at most.", "Another quasi-random arrangement of the dopants changed 48 uniform barriers by 11% on average, and 37 meV per formula unit at most."], "doubts": ["Some of these results are doubtful; see the notes after them."], "starting_state": {"r²SCAN+rVV10": {"a_b_c_A": [5.277, 5.072, 5.097], "volume_per_cation_site_A3": 34.1, "by_element": {"Gd": {"coordination": 6.7, "bond_A": 2.286, "bader_charge_e": 2.2}, "Hf": {"coordination": 6.7, "bond_A": 2.134, "bader_charge_e": 2.73}, "Zr": {"coordination": 6.7, "bond_A": 2.146, "bader_charge_e": 2.69}, "Nb": {"coordination": 6.2, "bond_A": 2.033, "bader_charge_e": 2.87}, "O": {"coordination": 3.3, "bond_A": 2.132, "bader_charge_e": -1.33}}, "mean_anion_shifts_from_fluorite_A": {"tetragonal_along_a": 0.359, "polar_along_c": 0.285, "antipolar_along_c": 0.275}}, "gap_eV": {"r²SCAN+rVV10": 3.47, "HSE06": 4.55}}, "uniform_reversal": {"by the tetragonal structure": {"motion": "The threefold oxygens go back through their fluorite sites, and the same layers end polar.", "barrier_meV_per_formula_unit": {"r²SCAN+rVV10": 28.1, "r²SCAN": 25.2, "PBEsol": 28.7, "LDA": 30.5, "HSE06": 24.0}, "polarisation_uC_per_cm2": {"r²SCAN+rVV10": 52.6, "r²SCAN": 49.4, "PBEsol": 53.1, "LDA": 55.8}, "steepest_slope_as_a_field_there_and_back_MV_per_cm": {"r²SCAN+rVV10": [7.2, 9.1], "r²SCAN": [5.9, 8.4], "PBEsol": [7.5, 9.2], "LDA": [8.3, 9.5]}, "reversed_state's_energy_meV_per_formula_unit": {"r²SCAN+rVV10": -5.7, "r²SCAN": -5.9, "PBEsol": -4.9, "LDA": -4.9}, "r²SCAN+rVV10": {"band": "It began as a straight one by the undistorted tetragonal structure, since a band by way of the relaxed tetragonal minimum was higher.", "anions'_mean_travel_against_the_cations_A": 0.566, "effective_charge_of_an_anion_over_that_travel_e": -1.98, "images": {"charge_switched_uC_per_cm2": [0.0, 7.1, 14.1, 21.4, 29.1, 40.8, 53.7, 65.5, 76.8, 84.1, 91.4, 98.2, 105.2], "energy_meV_per_formula_unit": [0.0, 4.8, 15.2, 24.4, 27.9, 21.4, 12.3, 21.5, 28.1, 24.2, 12.2, -0.3, -5.7], "largest_force_left_eV_per_A": 0.07}}, "top": {"r²SCAN+rVV10": {"a_b_c_A": [5.261, 5.106, 5.101], "volume_per_cation_site_A3": 34.26, "by_element": {"Gd": {"coordination": 7.0, "bond_A": 2.31, "bader_charge_e": 2.22}, "Hf": {"coordination": 6.3, "bond_A": 2.122, "bader_charge_e": 2.73}, "Zr": {"coordination": 6.4, "bond_A": 2.144, "bader_charge_e": 2.69}, "Nb": {"coordination": 5.1, "bond_A": 1.973, "bader_charge_e": 2.86}, "O": {"coordination": 3.0, "bond_A": 2.12, "bader_charge_e": -1.33}}, "mean_anion_shifts_from_fluorite_A": {"tetragonal_along_a": 0.305, "polar_along_c": -0.118, "antipolar_along_c": -0.092}}, "gap_eV": {"r²SCAN+rVV10": 3.58, "HSE06": 4.69}}}, "with the layers changing roles": {"motion": "The spacer layers turn polar as the polar ones turn into spacers. Halfway is the Pbcn structure, or the tetragonal one where the antipolar shift vanishes.", "barrier_meV_per_formula_unit": {"r²SCAN+rVV10": 28.6, "r²SCAN": 24.7, "PBEsol": 29.5, "LDA": 31.0, "HSE06": 23.3}, "polarisation_uC_per_cm2": {"r²SCAN+rVV10": 52.2, "r²SCAN": 48.9, "PBEsol": 52.7, "LDA": 55.6}, "steepest_slope_as_a_field_there_and_back_MV_per_cm": {"r²SCAN+rVV10": [6.9, 10.1], "r²SCAN": [5.6, 9.5], "PBEsol": [7.4, 10.6], "LDA": [8.3, 11.1]}, "reversed_state's_energy_meV_per_formula_unit": {"r²SCAN+rVV10": -9.8, "r²SCAN": -10.2, "PBEsol": -9.0, "LDA": -8.4}, "antipolar_shift_near_halfway_A": {"r²SCAN+rVV10": 0.04, "r²SCAN": 0.04, "PBEsol": 0.04, "LDA": 0.02}, "r²SCAN+rVV10": {"anions'_mean_travel_against_the_cations_A": 0.565, "effective_charge_of_an_anion_over_that_travel_e": -1.97, "images": {"charge_switched_uC_per_cm2": [0.0, 6.3, 12.4, 19.5, 29.3, 42.3, 62.8, 75.9, 77.9, 81.6, 86.7, 92.4, 97.3, 100.6, 104.4], "energy_meV_per_formula_unit": [0.0, 3.8, 12.2, 21.6, 27.5, 20.1, 17.2, 28.5, 28.2, 25.6, 18.2, 6.3, -3.5, -8.0, -9.8], "largest_force_left_eV_per_A": 0.06}}, "top": {"r²SCAN+rVV10": {"a_b_c_A": [5.269, 5.106, 5.099], "volume_per_cation_site_A3": 34.3, "by_element": {"Gd": {"coordination": 7.1, "bond_A": 2.313, "bader_charge_e": 2.22}, "Hf": {"coordination": 6.3, "bond_A": 2.124, "bader_charge_e": 2.73}, "Zr": {"coordination": 6.3, "bond_A": 2.138, "bader_charge_e": 2.69}, "Nb": {"coordination": 5.2, "bond_A": 1.975, "bader_charge_e": 2.86}, "O": {"coordination": 3.0, "bond_A": 2.119, "bader_charge_e": -1.33}}, "mean_anion_shifts_from_fluorite_A": {"tetragonal_along_a": 0.308, "polar_along_c": -0.115, "antipolar_along_c": 0.097}}, "gap_eV": {"r²SCAN+rVV10": 3.61, "HSE06": 4.73}}}, "across the cation planes": {"motion": "The threefold oxygens go on through a plane of cations, by the Pbcm structure. That moves charge the opposite way to the other two routes.", "barrier_meV_per_formula_unit": {"r²SCAN+rVV10": 119.0, "r²SCAN": 130.6, "PBEsol": 122.1, "LDA": 120.8, "HSE06": 147.3}, "polarisation_uC_per_cm2": {"r²SCAN+rVV10": 66.7, "r²SCAN": 69.1, "PBEsol": 66.7, "LDA": 66.0}, "steepest_slope_as_a_field_there_and_back_MV_per_cm": {"r²SCAN+rVV10": [13.8, 14.2], "r²SCAN": [14.7, 14.9], "PBEsol": [14.6, 15.4], "LDA": [15.1, 16.1]}, "reversed_state's_energy_meV_per_formula_unit": {"r²SCAN+rVV10": 0.8, "r²SCAN": 1.0, "PBEsol": 0.8, "LDA": 0.7}, "r²SCAN+rVV10": {"anions'_mean_travel_against_the_cations_A": 0.703, "effective_charge_of_an_anion_over_that_travel_e": -2.02, "images": {"charge_switched_uC_per_cm2": [0.0, 8.2, 18.2, 31.2, 47.0, 65.0, 84.2, 100.6, 114.3, 125.0, 133.4], "energy_meV_per_formula_unit": [0.0, 7.1, 30.6, 68.5, 105.3, 118.8, 107.2, 74.3, 34.0, 8.2, 0.8], "largest_force_left_eV_per_A": 0.03}}, "top": {"r²SCAN+rVV10": {"a_b_c_A": [5.289, 5.001, 5.052], "volume_per_cation_site_A3": 33.4, "by_element": {"Gd": {"coordination": 7.0, "bond_A": 2.316, "bader_charge_e": 2.2}, "Hf": {"coordination": 6.3, "bond_A": 2.123, "bader_charge_e": 2.72}, "Zr": {"coordination": 6.1, "bond_A": 2.129, "bader_charge_e": 2.67}, "Nb": {"coordination": 5.8, "bond_A": 2.008, "bader_charge_e": 2.85}, "O": {"coordination": 3.0, "bond_A": 2.109, "bader_charge_e": -1.33}}, "mean_anion_shifts_from_fluorite_A": {"tetragonal_along_a": 0.367, "polar_along_c": 0.621, "antipolar_along_c": 0.622}}, "gap_eV": {"r²SCAN+rVV10": 3.45, "HSE06": 4.53}}}}, "easiest_uniform_route": {"r²SCAN+rVV10": "by the tetragonal structure or with the layers changing roles (within 2 meV)", "r²SCAN": "with the layers changing roles or by the tetragonal structure (within 2 meV)", "PBEsol": "by the tetragonal structure or with the layers changing roles (within 2 meV)", "LDA": "by the tetragonal structure or with the layers changing roles (within 2 meV)", "HSE06": "with the layers changing roles or by the tetragonal structure (within 2 meV)"}, "lowest_free_path_found": {"search": "PET-MAD relaxed 14 paths, towards 3 reversed states. The one that was kept, by its r²SCAN+rVV10 top, began as the route by the tetragonal structure, taken as a moving front. It has 2 high summits in PET-MAD, of which r²SCAN+rVV10 refined 2.", "barrier_meV_per_formula_unit": {"r²SCAN+rVV10": 15.3, "r²SCAN": 9.9, "PBEsol": 16.5, "LDA": 20.2, "HSE06": 5.4}, "PET-MAD": {"deepest_well_on_the_way_under_both_polar_states_meV_per_formula_unit": 10}, "r²SCAN+rVV10": {"barrier_eV_per_cell": 0.49, "barrier_over_the_lowest_uniform_one": 0.54, "rows_of_oxygen_at_the_top": {"under a fifth of the way": 3, "on their way": 5, "over four fifths of the way": 0}}, "top": {"r²SCAN+rVV10": {"a_b_c_A": [5.294, 5.096, 5.109], "volume_per_cation_site_A3": 34.46, "by_element": {"Gd": {"coordination": 7.2, "bond_A": 2.319, "bader_charge_e": 2.22}, "Hf": {"coordination": 6.4, "bond_A": 2.127, "bader_charge_e": 2.73}, "Zr": {"coordination": 6.3, "bond_A": 2.137, "bader_charge_e": 2.69}, "Nb": {"coordination": 4.9, "bond_A": 1.957, "bader_charge_e": 2.86}, "O": {"coordination": 3.0, "bond_A": 2.117, "bader_charge_e": -1.33}}, "mean_anion_shifts_from_fluorite_A": {"tetragonal_along_a": 0.328, "polar_along_c": 0.146, "antipolar_along_c": 0.133}}, "gap_eV": {"r²SCAN+rVV10": 3.71, "HSE06": 4.81}}}, "changes": {"from": "Hf0.5Zr0.5O2, stress-free", "the barrier to uniform reversal by the tetragonal structure, in meV per formula unit": {"r²SCAN+rVV10": -34.1, "r²SCAN": -35.9, "PBEsol": -30.5, "LDA": -26.4, "HSE06": -35.4, "methods_agree_on_the_sign": "yes"}, "the barrier to uniform reversal with the layers changing roles, in meV per formula unit": "Not compared, as the two cases' bands pass by different structures halfway.", "the barrier to uniform reversal across the cation planes, in meV per formula unit": {"r²SCAN+rVV10": -29.2, "r²SCAN": -31.2, "PBEsol": -30.3, "LDA": -27.5, "HSE06": -34.2, "methods_agree_on_the_sign": "yes"}, "the barrier on the lowest free path found, in meV per formula unit": {"r²SCAN+rVV10": -41.5, "r²SCAN": -51.5, "PBEsol": -39.8, "LDA": -35.7, "methods_agree_on_the_sign": "yes", "note": "The two paths lead to different reversed states, by different routes, which the methods can rank differently."}, "the polarisation that reverses by the tetragonal structure, in μC/cm²": {"r²SCAN+rVV10": -1.2, "r²SCAN": -2.6, "PBEsol": -1.4, "LDA": -0.9, "methods_agree_on_the_sign": "yes"}, "the polarisation that reverses across the cation planes, in μC/cm²": {"r²SCAN+rVV10": -0.6, "r²SCAN": 0.6, "PBEsol": -0.3, "LDA": -0.7, "methods_agree_on_the_sign": "no"}}, "r²SCAN+rVV10_structure_at_the_top_by_the_tetragonal_structure": {"cell_A": [[10.523, 0.0, 0.0], [0.0, 10.211, 0.0], [0.0, 0.0, 10.203]], "fractional_positions": {"Gd": "0.9991 0.9974 0.0242; 0.5026 0.2496 0.2705; 0.5045 0.5064 0.5291; 0.7495 0.7489 0.0194", "Hf": "0.9902 0.0063 0.5262; 0.0109 0.2463 0.7778; 0.9992 0.5062 0.5245; 0.0041 0.7535 0.2770; 0.2405 0.2430 0.5298; 0.2372 0.7551 0.5281; 0.5027 0.2437 0.7739; 0.4931 0.5010 0.0268; 0.5066 0.7545 0.2755; 0.7588 0.0065 0.7800; 0.7446 0.2460 0.0280; 0.7391 0.2359 0.5324", "Zr": "0.0027 0.2461 0.2753; 0.9995 0.4947 0.0269; 0.0097 0.7424 0.7771; 0.2584 0.9995 0.2730; 0.2524 0.0032 0.7760; 0.2458 0.2429 0.0275; 0.2585 0.4993 0.7769; 0.2478 0.7408 0.0304; 0.4983 0.0020 0.0234; 0.4936 0.0031 0.5237; 0.7589 0.0051 0.2755; 0.7468 0.7549 0.5209", "Nb": "0.2646 0.5064 0.2868; 0.5040 0.7492 0.7798; 0.7624 0.5078 0.2779; 0.7641 0.4958 0.7692", "O": "0.1477 0.1158 0.1534; 0.1004 0.1288 0.4039; 0.1421 0.1141 0.6458; 0.1167 0.1270 0.8916; 0.0839 0.3475 0.1237; 0.1703 0.3751 0.3806; 0.0886 0.3608 0.6292; 0.1620 0.3676 0.8841; 0.1628 0.5959 0.1503; 0.1040 0.6238 0.3987; 0.1517 0.6160 0.6487; 0.1034 0.6203 0.9054; 0.1067 0.8444 0.1402; 0.1550 0.8731 0.3882; 0.0832 0.8614 0.6312; 0.1588 0.8637 0.8837; 0.3894 0.1237 0.1402; 0.3487 0.1299 0.4040; 0.3935 0.1358 0.6486; 0.3598 0.1209 0.8976; 0.3332 0.3939 0.1337; 0.4060 0.4103 0.3684; 0.3394 0.3831 0.6356; 0.4145 0.3795 0.8851; 0.4053 0.6326 0.1501; 0.3447 0.6461 0.3918; 0.3975 0.6503 0.6592; 0.3529 0.6219 0.9026; 0.3472 0.8828 0.1314; 0.4103 0.8902 0.3791; 0.3314 0.8984 0.6243; 0.4054 0.8703 0.8784; 0.6475 0.1044 0.1396; 0.6119 0.1270 0.4097; 0.6415 0.1018 0.6497; 0.6082 0.1330 0.8991; 0.5892 0.3505 0.1044; 0.6776 0.3809 0.3847; 0.6020 0.3461 0.6383; 0.6739 0.3810 0.8768; 0.6529 0.5924 0.1508; 0.6142 0.6358 0.3913; 0.6656 0.6131 0.6573; 0.5911 0.6282 0.8938; 0.5905 0.8584 0.1312; 0.6550 0.8773 0.3862; 0.5742 0.8403 0.6255; 0.6420 0.8787 0.8698; 0.8847 0.1452 0.1531; 0.8565 0.1288 0.4033; 0.8931 0.1435 0.6483; 0.8564 0.1320 0.8966; 0.8323 0.3942 0.1382; 0.9220 0.3943 0.3778; 0.8416 0.3970 0.6307; 0.9141 0.3773 0.8846; 0.9096 0.6240 0.1556; 0.8522 0.6263 0.3972; 0.9056 0.6420 0.6386; 0.8559 0.6097 0.8852; 0.8550 0.8826 0.1529; 0.9070 0.8777 0.3936; 0.8273 0.9056 0.6214; 0.8953 0.8717 0.8701"}}, "notes_on_the_results": {"doubts": ["On the free path HSE06 has only a point at the r²SCAN+rVV10 top, and is much lower there. Its own top may lie elsewhere on that path and be higher."]}, "run_times": ["tighter r²SCAN+rVV10 relaxations of the phases in our DFT code, 12 runs (96 atoms): 69 to 291 s each on 8 vCPUs (AMD EPYC, Intel Xeon).", "one route's r²SCAN+rVV10 relaxations and elastic bands in our DFT code, with starts and steps from PET-MAD, 4 runs (96 atoms): 1,042 to 2,742 s each on 8 vCPUs (Intel Xeon).", "a search for paths with PET-MAD, and its r²SCAN+rVV10 saddles in our DFT code, 2 runs (96 atoms): 911 to 2,034 s each on 16 vCPUs (AMD EPYC, Intel Xeon).", "r²SCAN+rVV10 single points in our DFT code, with a search for lower electronic states and Bader charges (96 atoms): 2,008 s on 8 vCPUs (AMD EPYC).", "the phases, bands and saddle relaxed again in r²SCAN, in our DFT code, with steps from PET-MAD (96 atoms): 2,005 s on 8 vCPUs (AMD EPYC).", "tighter r²SCAN relaxations of the phases in our DFT code (96 atoms): 284 s on 8 vCPUs (Intel Xeon).", "r²SCAN single points in our DFT code, with a search for lower electronic states (96 atoms): 710 s on 8 vCPUs (AMD EPYC).", "the phases, bands and saddle relaxed again in PBEsol, in our DFT code, with steps from PET-MAD (96 atoms): 3,861 s on 8 vCPUs (Intel Xeon).", "tighter PBEsol relaxations of the phases in our DFT code (96 atoms): 253 s on 8 vCPUs (Intel Xeon).", "PBEsol single points in our DFT code, with a search for lower electronic states (96 atoms): 1,502 s on 8 vCPUs (Intel Xeon).", "the phases, bands and saddle relaxed again in LDA, in our DFT code, with steps from PET-MAD (96 atoms): 2,582 s on 8 vCPUs (Intel Xeon).", "tighter LDA relaxations of the phases in our DFT code (96 atoms): 205 s on 8 vCPUs (Intel Xeon).", "LDA single points in our DFT code, with a search for lower electronic states (96 atoms): 478 s on 8 vCPUs (Intel Xeon).", "HSE06 single points in our DFT code, with a search for lower electronic states (96 atoms): 4,821 s on 16 vCPUs (Intel Xeon).", "r²SCAN+rVV10 single points in our DFT code, with a search for lower electronic states and Berry phases (96 atoms): 2,850 s on 8 vCPUs (AMD EPYC).", "r²SCAN single points in our DFT code, with a search for lower electronic states and Berry phases (96 atoms): 1,811 s on 8 vCPUs (AMD EPYC).", "PBEsol single points in our DFT code, with a search for lower electronic states and Berry phases (96 atoms): 4,039 s on 8 vCPUs (Intel Xeon).", "LDA single points in our DFT code, with a search for lower electronic states and Berry phases (96 atoms): 1,831 s on 8 vCPUs (Intel Xeon).", "r²SCAN+rVV10 single points in our DFT code, with a search for lower electronic states, 2 runs (96 atoms): 278 to 306 s each on 8 vCPUs (Intel Xeon)."]}